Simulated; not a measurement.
{"formula": "CsRbBi2O4", "space_group": "C2", "property": "Bader charges", "method": {"name": "r²SCAN, with Bader's analysis of the density", "program": "our DFT code", "known_error": "In our tests on over 100 crystals, our DFT code's and VASP's mean charges of an element differed by 0.01 e in the median, and by about 0.3 e at most, in perchlorates, where our DFT code's match a calculation with all the electrons."}, "notes": ["A Bader charge is not an oxidation state: in a salt it's usually smaller, and in an alloy it also counts how the atoms share the space.", "Our own script averages the atoms' charges, and gives any maximum of the density on a bond between two like atoms of a non-metal or metalloid to those atoms.", "The values leave out spin–orbit coupling."], "structure": {"cell": {"a": 8.221, "b": 8.997, "c": 5.979, "beta": 123.27}, "sites": [["Cs", "2a", 0, 0, 0], ["Rb", "2b", 0, 0.2758, 0.5], ["Bi", "2a", 0, 0.5484, 0], ["Bi", "2b", 0, 0.731, 0.5], ["O", "4c", 0.1772, 0.5845, 0.4588], ["O", "4c", 0.1791, 0.6956, 0.9634]], "relaxed_in": "r²SCAN", "starting_structure": "a calculated one from the Open Quantum Materials Database"}, "values": {"mean_charges_e": {"Cs": 0.83, "Rb": 0.85, "Bi": 1.69, "O": -1.27}, "mean_basin_volumes_Å3": {"Cs": 34.5, "Rb": 27.3, "Bi": 26.7, "O": 17.4}}, "ground_state": {"method": "r²SCAN", "program": "our DFT code", "energy_above_hull_meV_per_atom": 8, "magnetic_order": "none"}, "notes_on_the_results": {"notes": ["The remaining notes are on the crystal's structure and ground state.", "Without spin–orbit coupling, a wide gap in r²SCAN of an oxide of Bi is typically within about 10% of the measured edge of absorption."]}, "run_times": {"this_property": ["Our DFT code, r²SCAN single point with Bader charges (8 atoms, 252 k-points): 13 s on 4 vCPUs (AMD EPYC)."]}}